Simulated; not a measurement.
{"formula": "GaSnBr3", "space_group": "R3c", "property": "band gap", "method": {"name": "HSE06, without phonons or spin–orbit coupling, but for the values that name the coupling", "program": "dft", "known_error": "In our tests on 31 oxides and halides of Zn, Cd, Ga, In, Ge, Sn or Sb, HSE06's gap was nearly always narrower than the measured one, by 0.55 eV on average."}, "notes": ["HSE06's band edges were sought on its k-mesh, at points where the ground state's bands lie at or near their edges, and where its own levels pointed to a narrower gap. So a place that symmetry doesn't fix is usually taken from those bands, and is only rough.", "The change that spin–orbit coupling makes to the gap is from HSE06 made self-consistent with it.", "If this is a halide perovskite, its gap with the coupling is far too narrow: in our tests by 0.5 eV with germanium, and in static cubic cells by 1.1 to 2.1 with tin and 1.5 with lead.", "Coordinates of k are in the reciprocal axes of the conventional cell."], "caution": "The crystal's structure or ground state is in some doubt; see the notes after the results.", "values": {"band_gap_eV": 3.46, "gap_type": "indirect", "valence_top_at": "Γ", "conduction_bottom_at": "near k = (0, 0.6, 0.57)", "least_direct_gap_eV": 3.66, "least_direct_gap_at": "Γ", "band_gap_with_spin_orbit_eV": 3.37, "least_direct_gap_with_spin_orbit_eV": 3.42}, "structure": {"cell": {"a": 8.362, "c": 16.401}, "sites": [["Ga", "6a", 0, 0, 0], ["Sn", "6a", 0, 0, 0.2332], ["Br", "18b", 0.0791, 0.4037, 0.2934]], "relaxed_in": "r²SCAN+rVV10", "starting_structure": "a calculated one from the Alexandria database"}, "ground_state": {"method": "r²SCAN+rVV10", "program": "dft", "energy_above_hull_meV_per_atom": 101, "band_gap_eV": 2.94, "band_gap_with_spin_orbit_eV": 2.87, "magnetic_order": "none"}, "notes_on_the_results": {"notes": ["The remaining notes are on the crystal's structure and ground state.", "The crystal's relaxation moved far from the starting structure.", "Learned potentials relaxed some other structures of this formula and put them higher, and DFT didn't calculate them, so one may still be lower."]}, "run_times": {"this_property": ["HSE06 single point with band energies, 2 runs (10 atoms): 28 s (16 k-points, bands at 1 k-point) and 34 s (32 k-points, bands at 3 k-points) on 16 vCPUs (Intel Xeon).", "HSE06+SOC single point with band energies (10 atoms, 16 k-points, bands at 1 k-point): 1.8 min on 16 vCPUs (Intel Xeon).", "Together these used 45 vCPU-minutes."]}}